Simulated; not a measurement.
{"formula": "CsPaPt2Sb2", "space_group": "P-3m1", "property": "relaxed structure and formation energy", "method": {"name": "r²SCAN+rVV10", "program": "dft", "known_error": "On compounds of Pa to Cm in our tests, with or without rVV10, it missed over 50 measured formation enthalpies by 0.07 to 0.08 eV per atom and 147 volumes by 2.2% on average. Its competing phases and elements may have used any of our builds. Put on one zero, their energies agreed within 0.13 meV per atom in nine of ten, but about one magnetic run in fifty ended in another state."}, "notes": ["A learned potential took the relaxation's first steps, and DFT finished it. No distortion of lower symmetry was looked for, except any that an order of spins or orbitals brings, so the crystal may be unstable against one.", "The values with spin–orbit coupling rest on a further run, with no atom moved. All the others leave it out. With Pa to Cm we haven't tested the coupling's effect on the formation energy against measurement, and it can differ much between functionals and between programs.", "The hull is built from a list of measured and predicted phases of these elements, in the same method. Most of those were relaxed by a learned potential and then loosely by DFT, which in a few left the potential's cell as it was.", "In our tests the cohesive energies of 22 transition metals missed by 0.4 eV per atom on average, and a compound carries its elements' errors in proportion.", "In our tests the cohesive energies of Th to Cm missed by up to 1 eV per atom.", "The states at the Fermi level are averaged over about 0.1 eV.", "Our list of phases has no other structure of this formula, so none was compared.", "Few compounds of Pa have been made, so a missing competing phase is likelier than usual.", "Protactinium has no stable isotope, so this crystal is radioactive.", "DFT can miss strong correlation in the 5f bands of protactinium, so the real states at the Fermi level may be quite different."], "structure": {"cell": {"a": 4.414, "c": 10.196}, "sites": [["Cs", "1a", 0, 0, 0], ["Pa", "1b", 0, 0, 0.5], ["Pt", "2d", "1/3", "2/3", 0.3474], ["Sb", "2d", "1/3", "2/3", 0.7217]], "relaxed_in": "r²SCAN+rVV10", "before_relaxation": {"source": "a calculated one from the Alexandria database", "space_group": "P-3m1", "cell": {"a": 4.464, "c": 10.298}, "sites": [["Cs", "1a", 0, 0, 0], ["Pa", "1b", 0, 0, 0.5], ["Pt", "2d", "1/3", "2/3", 0.3491], ["Sb", "2d", "1/3", "2/3", 0.719]]}}, "values": {"formation_energy_eV_per_atom": -0.835, "energy_above_hull_meV_per_atom": 9, "cohesive_energy_eV_per_atom": 5.08, "band_gap_eV": 0.0, "states_at_fermi_level_per_eV_per_atom": 0.55, "unenhanced_sommerfeld_coefficient_mJ_per_K2_per_mol_of_atoms": 1.3, "density_g_per_cm3": 9.63, "volume_Å3_per_atom": 28.67, "magnetic_order": "none", "formation_energy_with_spin_orbit_eV_per_atom": -0.841, "band_gap_with_spin_orbit_eV": 0.0, "states_at_fermi_level_with_spin_orbit_per_eV_per_atom": 0.59, "dimensions_of_bonding": 3, "is_polar": false, "nearest_neighbours_Å": {"Pt–Sb": 2.64, "Pa–Pt": 2.99, "Cs–Sb": 3.81}, "neighbours": {"Cs": "6 Sb at 3.81 Å, 6 Pt at 4.36 Å and 6 Cs at 4.41 Å", "Pa": "6 Pt at 2.99 Å and 6 Sb at 3.41 Å", "Pt": "3 Sb at 2.64 Å and 3 Pa at 2.99 Å", "Sb": "3 Pt at 2.64 Å, 3 Pa at 3.41 Å and 3 Cs at 3.81 Å"}, "lowest_mixture_of_other_formulas": [{"formula": "CsSb", "space_group": "P2_12_12_1", "share_of_atoms": 0.333, "formation_energy_eV_per_atom": -0.621, "structure_is_from": "the Materials Project"}, {"formula": "Pa3Pt3Sb4", "space_group": "I-43d", "share_of_atoms": 0.312, "formation_energy_eV_per_atom": -0.928, "structure_is_by_analogy": true}, {"formula": "PaPt3", "space_group": "P6_3/mmc", "share_of_atoms": 0.292, "formation_energy_eV_per_atom": -1.077, "structure_is_from": "the Materials Project"}, {"formula": "PtSb2", "space_group": "Pa-3", "share_of_atoms": 0.062, "formation_energy_eV_per_atom": -0.53, "structure_is_from": "the Materials Project"}], "energy_above_that_mixture_meV_per_atom": 9}, "notes_on_the_results": {"notes": ["The formation energy is relative to bcc Cs, tetragonal Pa, fcc Pt and rhombohedral Sb.", "The relaxed crystal is itself among the listed phases, one from Alexandria.", "No lower state came from starting with parallel or opposed spins."]}, "run_times": {"relaxation_and_ground_state": ["The learned potential PET-MAD, first guess at the structure, which DFT may not use (6 atoms): 9 s on 4 vCPUs (AMD EPYC).", "r²SCAN+rVV10 single point, 7 runs (6 atoms): from 9 s (256 k-points, light settings) to 21 s (605 k-points) on 4 vCPUs (Intel Xeon), summing to 1.7 min.", "r²SCAN+rVV10 single point, 3 runs (12 atoms, 128 k-points, spin-polarised, light settings): 12 to 28 s each on 16 vCPUs (Intel Xeon), summing to 56 s.", "r²SCAN+rVV10 relaxation (6 atoms, 243 k-points, 5 steps): 8 s on 16 vCPUs (Intel Xeon).", "r²SCAN+rVV10 single point with band energies (6 atoms, 243 k-points, bands at 191 k-points): 11 s on 16 vCPUs (Intel Xeon).", "r²SCAN+rVV10 single point with density of states (6 atoms, 144 k-points, 1,152-point k-mesh for the density of states): 25 s on 4 vCPUs (Intel Xeon).", "r²SCAN+rVV10+SOC single point with density of states (6 atoms, 144 k-points, 1,152-point k-mesh for the density of states): 28 s on 16 vCPUs (Intel Xeon).", "Together these used 37 vCPU-minutes."]}}